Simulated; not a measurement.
{"formula": "SrCuZn11", "space_group": "C2/m", "property": "electric field gradients and quadrupole couplings", "method": {"name": "r²SCAN", "program": "dft", "known_error": "In our tests on 74 crystals, 83 quadrupole couplings of various elements lay typically 10% from the measured ones, and within 25% four times in five, though small ones can be far off."}, "notes": ["The gradients are for atoms at rest. Vzz is the tensor's principal value of largest size. A coupling is the size of eQVzz/h, for the isotope's tabulated quadrupole moment Q (Stone, IAEA, INDC(NDS)-0833, 2021). A site's number counts its element's sites in the structure's order.", "At Sr, Zn1, Zn2, Zn3 and Zn4, a coarser mesh of k-points may change the gradient by up to a quarter, or by 0.04 × 10²¹ V/m² where it is small."], "caution": "Some of these results are doubtful; see the notes after them.", "values": {"sites": {"Sr": {"Vzz_1e21_V_per_m2": 2.03, "asymmetry": 0.49, "isotope": "87Sr", "quadrupole_coupling_size_MHz": 15.0, "highest_NQR_line_MHz": 2.45}, "Cu": {"Vzz_1e21_V_per_m2": -0.48, "asymmetry": 0.48, "Vzz_axis": "at 70° to its shortest bond (to Zn)", "isotope": "63Cu", "quadrupole_coupling_size_MHz": 2.58, "highest_NQR_line_MHz": 1.34}, "Zn1": {"Vzz_1e21_V_per_m2": -2.1, "asymmetry": 0.47, "isotope": "67Zn", "quadrupole_coupling_size_MHz": 6.2, "highest_NQR_line_MHz": 1.79}, "Zn2": {"Vzz_1e21_V_per_m2": 0.96, "asymmetry": 0.39, "isotope": "67Zn", "quadrupole_coupling_size_MHz": 2.82, "highest_NQR_line_MHz": 0.822}, "Zn3": {"Vzz_1e21_V_per_m2": 2.18, "asymmetry": 0.61, "isotope": "67Zn", "quadrupole_coupling_size_MHz": 6.44, "highest_NQR_line_MHz": 1.82}, "Zn4": {"Vzz_1e21_V_per_m2": -2.28, "asymmetry": 0.95, "isotope": "67Zn", "quadrupole_coupling_size_MHz": 6.72, "highest_NQR_line_MHz": 1.79}}}, "structure": {"cell": {"a": 5.025, "b": 12.672, "c": 6.836, "beta": 111.34}, "sites": [["Sr", "2a", 0, 0, 0], ["Cu", "2d", 0, 0.5, 0.5], ["Zn", "2c", 0, 0, 0.5], ["Zn", "4e", 0.25, 0.25, 0], ["Zn", "8j", 0.1126, 0.3866, 0.2329], ["Zn", "8j", 0.1863, 0.1765, 0.3586]], "relaxed_in": "r²SCAN", "starting_structure": "a calculated one from the Alexandria database"}, "ground_state": {"method": "r²SCAN", "program": "dft", "energy_above_hull_meV_per_atom": 74, "magnetic_order": "none"}, "notes_on_the_results": {"notes": ["By Löwdin's projections, Cu's d orbitals hold 9.81 electrons, and dxy + dx²−y² − (dxz + dyz)/2 − dz² is −0.01, with z along the axis of Vzz. These counts move charge from anions to cations, so they compare only between sites with like neighbours, and to about 0.03 electron. A positive imbalance makes Vzz more positive, but uneven p orbitals, which aren't counted, often outweigh it.", "Where the asymmetry is near 1, Vzz's sign and axis say little."]}, "run_times": {"this_property": ["r²SCAN single point with electric field gradients, 2 runs (13 atoms): 21 s (450 k-points) and 30 s (900 k-points) on 16 vCPUs (AMD EPYC).", "r²SCAN single point (13 atoms, 450 k-points): 25 s on 16 vCPUs (AMD EPYC).", "Together these used 20 vCPU-minutes."]}}